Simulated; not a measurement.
{"formula": "Mg(OH)2", "space_group": "P-3m1", "property": "cell", "units": {"volume": "Å³ per atom", "a": "Å", "c": "Å"}, "notes": ["The measured volume is a single paper's, mostly at room temperature, and other papers' can differ from it by 1 or 2%.", "A calculated cell leaves out zero-point and thermal expansion, unless its method names them.", "The starting structure is a measured one from the Crystallography Open Database, with 5 atoms in the primitive cell.", "A method without structure_from relaxed the crystal itself. Its time sums all of its runs on this crystal, with any search of magnetic orders. A method with structure_from starts from that ground state, whose runs its time leaves out, and so does one with relaxed_again_from, which then relaxes the crystal by its own method. Runs on elements and free atoms, which many crystals share, are mostly left out too. Machines differ, so like runs' times can differ severalfold. K-points are counted before symmetry."], "notes_on_several_methods": [{"methods": ["MACE-MPA-0 (a learned potential that was trained on PBE), at its own relaxed structure and not DFT's", "PET-MAD (a learned potential that was trained on r²SCAN), at its own relaxed structure and not DFT's", "PET-OMat (a learned potential that was trained on PBE), at its own relaxed structure and not DFT's", "PET-OMATPES (a learned potential that was trained on r²SCAN), at its own relaxed structure and not DFT's"], "note": "If its parts are held together only weakly, the volume can be far off, since the energy then changes little with the gaps between them and no potential has dispersion."}], "calculated": {"learned potentials": [{"method": "MACE-MPA-0 (a learned potential that was trained on PBE), at its own relaxed structure and not DFT's", "program": "UPET 0.3.1; MACE 0.3.16; ASE 3.30", "calculation": "a look by learned potentials", "values": {"volume": 8.45}, "vCPU_hours": 0.96, "longest_run": "The learned potentials MACE-MPA-0, PET-MAD, PET-OMat and PET-OMATPES, relaxation in each (36 atoms): 97 s on 4 vCPUs (AMD EPYC)", "time_is_shared_with": ["PET-MAD", "PET-OMATPES", "PET-OMat"]}, {"method": "PET-MAD (a learned potential that was trained on r²SCAN), at its own relaxed structure and not DFT's", "program": "UPET 0.3.1; MACE 0.3.16; ASE 3.30", "calculation": "a look by learned potentials", "values": {"volume": 8.0}, "vCPU_hours": 0.96, "longest_run": "The learned potentials MACE-MPA-0, PET-MAD, PET-OMat and PET-OMATPES, relaxation in each (36 atoms): 97 s on 4 vCPUs (AMD EPYC)", "time_is_shared_with": ["PET-OMATPES", "PET-OMat", "MACE-MPA-0"]}, {"method": "PET-OMat (a learned potential that was trained on PBE), at its own relaxed structure and not DFT's", "program": "UPET 0.3.1; MACE 0.3.16; ASE 3.30", "calculation": "a look by learned potentials", "values": {"volume": 8.45}, "vCPU_hours": 0.96, "longest_run": "The learned potentials MACE-MPA-0, PET-MAD, PET-OMat and PET-OMATPES, relaxation in each (36 atoms): 97 s on 4 vCPUs (AMD EPYC)", "time_is_shared_with": ["PET-MAD", "PET-OMATPES", "MACE-MPA-0"]}, {"method": "PET-OMATPES (a learned potential that was trained on r²SCAN), at its own relaxed structure and not DFT's", "program": "UPET 0.3.1; MACE 0.3.16; ASE 3.30", "calculation": "a look by learned potentials", "values": {"volume": 7.92}, "vCPU_hours": 0.96, "longest_run": "The learned potentials MACE-MPA-0, PET-MAD, PET-OMat and PET-OMATPES, relaxation in each (36 atoms): 97 s on 4 vCPUs (AMD EPYC)", "time_is_shared_with": ["PET-MAD", "PET-OMat", "MACE-MPA-0"]}], "the local density approximation": [{"method": "LDA", "program": "our DFT code", "values": {"volume": 7.39, "a": 3.099, "c": 4.442}, "vCPU_hours": 0.014, "longest_run": "Our DFT code, LDA relaxation (5 atoms, 288 k-points, 9 steps): 4 s on 4 vCPUs (Intel Xeon)"}], "GGAs": [{"method": "AM05", "program": "VASP 6.6.1", "values": {"volume": 8.12, "a": 3.165, "c": 4.679}}, {"method": "BLYP", "program": "our DFT code", "values": {"volume": 9.1, "a": 3.209, "c": 5.099}, "vCPU_hours": 0.017, "longest_run": "Our DFT code, BLYP relaxation (5 atoms, 245 k-points, 13 steps): 8 s on 4 vCPUs (Intel Xeon)"}, {"method": "PBE", "program": "VASP 6.6.1", "values": {"volume": 8.52, "a": 3.192, "c": 4.831}}, {"method": "PBE", "program": "our DFT code", "values": {"volume": 8.52, "a": 3.191, "c": 4.832}, "vCPU_hours": 0.028, "longest_run": "Our DFT code, PBE relaxation (5 atoms, 972 k-points, 2 steps): 11 s on 4 vCPUs (Intel Xeon)"}, {"method": "PBEsol", "program": "our DFT code", "values": {"volume": 7.87, "a": 3.151, "c": 4.579}, "vCPU_hours": 0.014, "longest_run": "Our DFT code, PBEsol relaxation (5 atoms, 245 k-points, 9 steps): 6 s on 4 vCPUs (Intel Xeon)"}, {"method": "PBEsol", "program": "VASP 6.6.1", "values": {"volume": 7.88, "a": 3.151, "c": 4.58}}, {"method": "revPBE", "program": "our DFT code", "caution": "Some of these results are doubtful; see the notes after them.", "values": {"volume": 10.39, "a": 3.225, "c": 5.767}, "vCPU_hours": 0.047, "longest_run": "Our DFT code, revPBE relaxation (5 atoms, 245 k-points, 28 steps): 18 s on 4 vCPUs (Intel Xeon)", "notes_on_the_results": {"notes": ["Its layers, chains or molecules are all but unbound in this functional, so its volume probably depends on where the relaxation stopped."]}}, {"method": "RPBE", "program": "our DFT code", "caution": "Some of these results are doubtful; see the notes after them.", "values": {"volume": 10.84, "a": 3.235, "c": 5.984}, "vCPU_hours": 0.058, "longest_run": "Our DFT code, RPBE relaxation (5 atoms, 245 k-points, 31 steps): 45 s on 4 vCPUs (Intel Xeon)", "notes_on_the_results": {"notes": ["Its relaxation moved far from the starting structure, so its bonding may differ from the real crystal's.", "Its layers, chains or molecules are all but unbound in this functional, so its volume probably depends on where the relaxation stopped."]}}], "GGAs with dispersion forces": [{"method": "BEEF-vdW", "program": "VASP 6.6.1", "values": {"volume": 9.2, "a": 3.209, "c": 5.157}}, {"method": "optB86b-vdW", "program": "VASP 6.6.1", "values": {"volume": 8.09, "a": 3.163, "c": 4.667}}, {"method": "optB88-vdW", "program": "VASP 6.6.1", "values": {"volume": 8.15, "a": 3.164, "c": 4.699}}, {"method": "PBE+D3", "program": "our DFT code", "values": {"volume": 7.97, "a": 3.159, "c": 4.609}, "vCPU_hours": 0.026, "longest_run": "Our DFT code, PBE+D3 relaxation (5 atoms, 1,176 k-points, 2 steps): 10 s on 4 vCPUs (Intel Xeon)"}, {"method": "rev-vdW-DF2", "program": "VASP 6.6.1", "values": {"volume": 8.13, "a": 3.166, "c": 4.681}}, {"method": "revPBE+D3", "program": "our DFT code", "values": {"volume": 7.9, "a": 3.162, "c": 4.562}, "vCPU_hours": 0.013, "longest_run": "Our DFT code, revPBE+D3 relaxation (5 atoms, 245 k-points, 9 steps): 4 s on 4 vCPUs (Intel Xeon)"}, {"method": "rVV10", "program": "VASP 6.6.1", "values": {"volume": 8.19, "a": 3.178, "c": 4.679}}, {"method": "vdW-DF-cx", "program": "VASP 6.6.1", "values": {"volume": 8.04, "a": 3.164, "c": 4.638}}, {"method": "vdW-DF2", "program": "VASP 6.6.1", "values": {"volume": 8.77, "a": 3.209, "c": 4.918}}, {"method": "vdW-DF3-opt2", "program": "VASP 6.6.1", "values": {"volume": 8.03, "a": 3.158, "c": 4.646}}], "meta-GGAs": [{"method": "LAK", "program": "VASP 6.6.1", "values": {"volume": 8.06, "a": 3.146, "c": 4.702}}, {"method": "MS2", "program": "VASP 6.6.1", "values": {"volume": 8.0, "a": 3.143, "c": 4.678}}, {"method": "revTPSS", "program": "VASP 6.6.1", "values": {"volume": 8.12, "a": 3.16, "c": 4.694}}, {"method": "r²SCAN", "program": "our DFT code", "values": {"volume": 8.01, "a": 3.144, "c": 4.676}, "vCPU_hours": 0.031, "longest_run": "Our DFT code, r²SCAN relaxation (5 atoms, 245 k-points, 10 steps): 18 s on 4 vCPUs (Intel Xeon)"}, {"method": "r²SCAN", "program": "VASP 6.6.1", "values": {"volume": 7.96, "a": 3.137, "c": 4.667}}, {"method": "r²SCAN", "program": "ABINIT 10.8.3", "values": {"volume": 8.03, "a": 3.149, "c": 4.678}}, {"method": "r²SCAN+D3", "program": "our DFT code", "values": {"volume": 7.81, "a": 3.13, "c": 4.603}, "vCPU_hours": 0.021, "longest_run": "Our DFT code, r²SCAN+D3 single point (5 atoms, 245 k-points, spin-polarised): 5 s on 4 vCPUs (Intel Xeon)"}, {"method": "r²SCAN+D4", "program": "our DFT code", "values": {"volume": 7.89, "a": 3.135, "c": 4.632}, "vCPU_hours": 0.021, "longest_run": "Our DFT code, r²SCAN+D4 relaxation (5 atoms, 245 k-points, 10 steps): 7 s on 4 vCPUs (Intel Xeon)"}, {"method": "r²SCAN+rVV10", "program": "our DFT code", "values": {"volume": 7.84, "a": 3.134, "c": 4.612}, "vCPU_hours": 0.027, "longest_run": "Our DFT code, r²SCAN+rVV10 relaxation (5 atoms, 245 k-points, 9 steps): 10 s on 4 vCPUs (Intel Xeon)"}, {"method": "SCAN", "program": "VASP 6.6.1", "values": {"volume": 7.86, "a": 3.129, "c": 4.636}}], "hybrid functionals": [{"method": "B3LYP", "program": "our DFT code", "values": {"volume": 8.61, "a": 3.168, "c": 4.952}, "vCPU_hours": 0.15, "longest_run": "Our DFT code, r²SCAN relaxation (5 atoms, 245 k-points, 10 steps): 18 s on 4 vCPUs (Intel Xeon)"}, {"method": "HSE06", "program": "our DFT code", "values": {"volume": 8.25, "a": 3.15, "c": 4.797}, "vCPU_hours": 0.098, "longest_run": "Our DFT code, r²SCAN relaxation (5 atoms, 245 k-points, 10 steps): 18 s on 4 vCPUs (Intel Xeon)"}, {"method": "HSE06", "program": "VASP 6.6.1", "values": {"volume": 8.28, "a": 3.152, "c": 4.811}}, {"method": "HSE06+D3", "program": "our DFT code", "values": {"volume": 7.72, "a": 3.119, "c": 4.582}, "vCPU_hours": 0.082, "longest_run": "Our DFT code, r²SCAN+rVV10 relaxation (5 atoms, 245 k-points, 9 steps): 10 s on 4 vCPUs (Intel Xeon)"}, {"method": "HSEsol", "program": "our DFT code", "values": {"volume": 7.76, "a": 3.122, "c": 4.599}, "vCPU_hours": 0.1, "longest_run": "Our DFT code, r²SCAN relaxation (5 atoms, 245 k-points, 10 steps): 18 s on 4 vCPUs (Intel Xeon)"}, {"method": "PBE0", "program": "our DFT code", "values": {"volume": 8.21, "a": 3.15, "c": 4.777}, "vCPU_hours": 0.22, "longest_run": "Our DFT code, PBE0 single point (5 atoms, 144 k-points): 27 s on 16 vCPUs (Intel Xeon)"}, {"method": "r²SCAN0", "program": "our DFT code", "values": {"volume": 7.89, "a": 3.123, "c": 4.671}, "vCPU_hours": 0.22, "longest_run": "Our DFT code, r²SCAN0 single point (5 atoms, 144 k-points): 28 s on 16 vCPUs (Intel Xeon)"}, {"method": "r²SCANh", "program": "our DFT code", "values": {"volume": 7.96, "a": 3.135, "c": 4.676}, "vCPU_hours": 0.096, "longest_run": "Our DFT code, r²SCAN relaxation (5 atoms, 245 k-points, 10 steps): 18 s on 4 vCPUs (Intel Xeon)"}], "quantum Monte Carlo and coupled clusters": [{"method": "AFQMC", "program": "Our DFT code; VASP 6.6.1", "structure_from": "r²SCAN+rVV10", "calculation": "AFQMC on the volume", "qualified_as": {"volume": "in a supercell of 15 atoms, carried to the infinite crystal by the RPA"}, "uncertainty_of_the_calculation": {"volume": 0.17}, "notes": ["Our DFT code calculated the energy by auxiliary-field quantum Monte Carlo (AFQMC) at 7.10, 7.84 and 8.67 Å³ per atom, in a supercell of 15 atoms at one k-point, with a basis made from PBEsol's orbitals. VASP carried it to the infinite crystal by the random-phase approximation (RPA) on Hartree–Fock orbitals. The cell's shape changes as it does under a slight pressure in r²SCAN+rVV10. At each volume, r²SCAN+rVV10 relaxed the atoms."], "values": {"volume": 8.09}}]}, "without_a_value": [{"methods": ["r²SCAN-L in VASP"], "why": "Our set-up doesn't run it."}, {"methods": ["OFR2 in VASP"], "why": "Our set-up doesn't run it."}]}